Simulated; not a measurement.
{"property": "binding energies and charge levels of a defect pair", "host": "bulk 2H-WS₂", "formula": "WS2", "space_group": "P6_3/mmc", "defect": "Cl on a site of S next to O on a site of S", "symbol": "Cl_S–O_S", "method": "The defects' values and the gaps are calculated by DFT, and not measured. The main ones are the hybrid HSE06's, with r²SCAN's beside them where those were obtained. The program is the DFT code, a plane-wave PAW code, at 420 eV, with one mean-value k-point in each supercell. In every functional the cell is held at the measured lattice, and the host's sites and the distances between them are r²SCAN's. At each charge r²SCAN relaxed many starts in the small cell (sites, bonds made or broken, spins and random moves), and the best of those in the main cell. HSE06 then relaxed the best few at the charges that might be stable, with further starts where a carrier might settle on one atom. Charged cells have Kumagai and Oba's correction (Phys. Rev. B 89, 195205), by our own code, with the static permittivity. Band edges are the perfect crystal's in the same functional, a hybrid's from a coarse mesh plus r²SCAN's change to a fine one, and they aren't shifted to the measured gap. As a check of the size, r²SCAN's lowest structures were relaxed again in the large cell. There is no spin–orbit coupling, dispersion term or vibrational energy. Each run's spin is collinear and fixed. Open shells with no net spin were tried only on dangling bonds in a covalent crystal, or where some moments had turned over by themselves. Holes on separate anions were mostly tried only with parallel spins, so their net spin is undecided.", "known_error": "Against 60 measured levels of pairs, most of them in Si and none a deep one in an oxide, this method's HSE06 missed by 0.09 eV on average and by at most 0.42, so close levels or spins may be in the wrong order, and 14 of the 60 came out metastable or at or beyond a band's edge. Against 18 measured binding energies HSE06 missed by 0.21 eV on average and by at most 0.74, nearly always binding too strongly. Other functionals' values weren't checked against measurements. Levels in wide-gap oxides and nitrides are probably less sure, since they move with the share of exact exchange. The large cell moved about 95% of r²SCAN's levels and bindings by 0.09 eV or less, though it tends to move a layered host's further. Searching 61 defects again, with three times the random moves, found a lower state in HSE06 for 5 of them, by 0.2 to 0.5 eV, and at 7 of 183 stable charges.", "definitions": "The two parts are nearest neighbours of their kinds of site, and an interstitial lies beside its partner or on an atom beside it. A binding energy is the separate parts' energy less the pair's, so it's positive where they attract. At a fixed charge the parts share it in the cheapest way that their counted states allow, which may leave a hole (h⁺) or an electron (e⁻) to the crystal. At a given Fermi level each has its own stable charge, and electrons come and go at that level. A neutral defect is the lowest of its neutral state and its charged ones with their carriers given to the crystal, at the band's edge or self-trapped. Each charge has the lowest sites, shape and spin that were found for it, so a level may join states on unlike sites. Levels are thermodynamic. Stable charges, structures and unlabelled values are HSE06's. A level at or just beyond an edge is of a localised state, and may lie inside the real gap, above all where HSE06's is too narrow. Another functional's values are for the same charges, from its own valence band, and may lie outside its own gap. They're left out where no such state was obtained in it, or its lowest isn't counted. A state isn't counted if a carrier has over 30% of its weight spread on the far half of the atoms, so shallow, hydrogen-like levels are missing, and such a donor or acceptor shows as charged across the gap. Nor is one in which the host breaks down at an extreme charge, by joining its anions with more holes than the parts bring or by further atoms leaving their sites, though most that have a milder charge's shape do count, as do most pairs with v_O at +2. Such states weren't searched in full. A state's energy is its cell's less the perfect cell's, with its electrons exchanged at the valence band's top and no reservoir for its atoms. Its nearest atoms are in Å from its middle. An atom's moment is the spin in its share of the cell, which can be a neighbour's dangling bond's. A small v is a vacancy.", "notes_with_values_in_HSE06_unless_they_name_another_method": [], "band_gap_eV": {"HSE06": 1.51, "r2SCAN": 1.09}, "binding_energies": {"at_fixed_charge": [{"reaction": "Cl_S(+1) + O_S(0) → Cl_S–O_S(+1)", "binding_eV": {"HSE06": 0.07, "r2SCAN": 0.08, "r2SCAN_in_the_large_cell": 0.07}}, {"reaction": "Cl_S(0) + O_S(0) → Cl_S–O_S(0)", "binding_eV": {"HSE06": 0.12, "r2SCAN": 0.13, "r2SCAN_in_the_large_cell": 0.13}}], "by_fermi_level_in_HSE06": [{"fermi_level": "the valence band's top", "reaction": "Cl_S(+1) + O_S(0) → Cl_S–O_S(+1)", "binding_eV": {"HSE06": 0.07}}, {"fermi_level": "mid-gap", "reaction": "Cl_S(+1) + O_S(0) → Cl_S–O_S(+1)", "binding_eV": {"HSE06": 0.07}}, {"fermi_level": "the conduction band's bottom", "reaction": "Cl_S(0) + O_S(0) → Cl_S–O_S(0)", "binding_eV": {"HSE06": 0.12}}], "between_neutral_defects_in_HSE06": {"binding_eV": {"HSE06": 0.12}, "with_their_carriers_in_the_crystal": []}, "further_apart_in_r2SCAN": {"charge": 1, "about": "Some pairings beyond nearest neighbours, on the nearest pair's kinds of site, each relaxed once at its spin, with no search. A negative energy means that it's bound more strongly.", "pairings": [{"sites_apart_Å": 4.44, "energy_above_the_nearest_pair_eV": {"r2SCAN": 0.14}}, {"sites_apart_Å": 4.74, "energy_above_the_nearest_pair_eV": {"r2SCAN": 0.06}}]}}, "stable_charges_in_HSE06": [1, 0], "charge_transition_levels": [{"transition": "(+1/0)", "above_valence_band_eV": {"HSE06": 1.06, "r2SCAN": 0.84, "r2SCAN_in_the_large_cell": 0.87}, "below_conduction_band_in_HSE06_eV": 0.45}], "levels_at_or_just_beyond_an_edge_in_HSE06": [{"transition": "(0/-1)", "above_valence_band_eV": {"HSE06": 1.55, "r2SCAN": 1.22, "r2SCAN_in_the_large_cell": 1.29}, "below_conduction_band_in_HSE06_eV": -0.04}], "parts_alone": {"Cl_S": {"stable_charges_in_HSE06": [1, 0], "charge_transition_levels": [{"transition": "(+1/0)", "above_valence_band_eV": {"HSE06": 1.12, "r2SCAN": 0.89, "r2SCAN_in_the_large_cell": 0.92}, "below_conduction_band_in_HSE06_eV": 0.39}], "levels_at_or_just_beyond_an_edge_in_HSE06": [{"transition": "(0/-1)", "above_valence_band_eV": {"HSE06": 1.56}, "below_conduction_band_in_HSE06_eV": -0.05}]}, "O_S": {"stable_charges_in_HSE06": [0], "charge_transition_levels": []}}, "states": [{"method": "HSE06", "charge": 1, "stable_for_fermi_levels_eV": [0.0, 1.06], "net_spin_μB": 0, "structure": "One Cl lies on a 3-fold site of S, with 3 W at 2.46 Å, 1 O at 2.71 Å and 6 S at 3.16 Å. One O lies 0.60 Å from a 3-fold site of S, with 3 W at 2.05 Å. Those two atoms are 2.71 Å apart.", "energy_eV": {"HSE06": 159.763}, "of_which_Kumagai_Oba_correction_eV": 0.1, "nearest_atoms": ["Cl 0.00 0.00 1.35", "O 0.00 0.00 -1.35", "W -1.54 -0.89 -0.34", "W 0.00 1.78 -0.34", "W 1.54 -0.89 -0.34", "S -3.09 -0.02 -1.93", "S 1.53 2.68 -1.93", "S 3.09 -0.02 -1.93", "S -1.56 -2.67 -1.93", "S -1.53 2.69 -1.93", "S 1.56 -2.67 -1.93", "S 1.57 2.74 1.17", "S 3.16 -0.02 1.17", "S -3.16 -0.02 1.18", "S -1.59 -2.73 1.18", "S 1.60 -2.73 1.18", "S -1.56 2.74 1.18"], "next_state_found": {"method": "HSE06", "higher_by_eV": {"HSE06": 0.03}, "net_spin_μB": 0, "structure": "One O lies 0.52 Å from a 3-fold site of S, with 3 W at 2.04 to 2.06 Å. One Cl lies on a 3-fold site of S, with 3 W at 2.44 to 2.47 Å, 3 S at 3.10 to 3.13 Å and 1 O at 3.14 Å. Those two atoms are 3.14 Å apart."}}, {"method": "HSE06", "charge": 0, "stable_for_fermi_levels_eV": [1.06, 1.51], "net_spin_μB": 1, "structure": "One Cl lies 0.33 Å from a 3-fold site of S, with 3 W at 2.46 to 2.76 Å, 1 O at 2.82 Å and 4 S at 3.05 to 3.17 Å. One O lies 0.60 Å from a 3-fold site of S, with 3 W at 2.01 to 2.06 Å. Those two atoms are 2.82 Å apart. Its largest moments, in μB, are 0.56 on W, 0.11 on W, 0.11 on W and 0.10 on Cl.", "energy_eV": {"HSE06": 160.825}, "of_which_Kumagai_Oba_correction_eV": 0, "nearest_atoms": ["Cl 0.00 -0.09 1.41", "O 0.00 0.09 -1.41", "W 0.00 1.89 -0.52", "W -1.53 -0.83 -0.38", "W 1.53 -0.83 -0.38", "S -1.59 -2.67 1.13", "S 1.60 -2.67 1.12", "S -3.08 0.05 -1.98", "S 3.08 0.05 -1.98", "S 1.55 -2.59 -1.98", "S -1.55 -2.60 -1.98", "S -3.16 0.06 1.12", "S 3.16 0.06 1.12", "S 1.58 2.78 -2.04", "S -1.58 2.79 -2.04", "S 1.58 -0.84 4.18", "S -1.58 -0.84 4.18", "S 1.53 2.80 1.08", "S -1.53 2.80 1.08"], "next_state_found": {"method": "HSE06", "higher_by_eV": {"HSE06": 0.03}, "net_spin_μB": 1, "structure": "One O lies 0.51 Å from a 3-fold site of S, with 3 W at 2.05 to 2.06 Å. One Cl lies 0.37 Å from a 3-fold site of S, with 3 W at 2.45 to 2.88 Å, 2 S at 2.96 to 3.09 Å and 1 O at 2.97 Å. Those two atoms are 2.97 Å apart. Its largest moments, in μB, are 0.64 on W and 0.11 on Cl."}}, {"method": "HSE06", "charge": -1, "stable_for_fermi_levels_eV": null, "net_spin_μB": 0, "structure": "One Cl lies 0.64 Å from a 3-fold site of S, with 3 W at 2.45 to 3.16 Å, 1 O at 2.83 Å and 3 S at 2.85 to 3.10 Å. One O lies 0.51 Å from a 3-fold site of S, with 3 W at 2.05 to 2.07 Å. Those two atoms are 2.83 Å apart.", "energy_eV": {"HSE06": 162.372}, "of_which_Kumagai_Oba_correction_eV": 0.209}, {"method": "HSE06", "charge": -2, "stable_for_fermi_levels_eV": null, "net_spin_μB": 1, "structure": "One Cl lies 0.86 Å from a 3-fold site of S, with 3 W at 2.52 to 3.16 Å, 6 S at 2.92 to 3.24 Å and 1 O at 3.15 Å. One O lies 0.55 Å from a 3-fold site of S, with 3 W at 2.05 to 2.06 Å. Those two atoms are 3.15 Å apart. Its largest moments, in μB, are 0.44 on W and 0.43 on W.", "energy_eV": {"HSE06": 164.459}, "of_which_Kumagai_Oba_correction_eV": 0.714}], "search": {"charges_tried": [-3, -2, -1, 0, 1, 2, 3], "r2SCAN_relaxations_in_the_small_cell": 274, "r2SCAN_relaxations_in_the_main_cell": 36, "HSE06_relaxations": 13}, "host_crystal": {"lattice": "measured (Schutte et al., Journal of Solid State Chemistry, 1987, doi:10.1016/0022-4596(87)90057-0), with the atoms relaxed in r²SCAN", "primitive_cell_Å": ["3.1530 0.0000 0.0000", "-1.5765 2.7306 0.0000", "0.0000 0.0000 12.3230"], "atoms_Å": ["W 0.0000 1.8204 3.0808", "W 1.5765 0.9102 9.2423", "S 0.0000 1.8204 7.6779", "S 1.5765 0.9102 4.6451", "S 1.5765 0.9102 1.5164", "S 0.0000 1.8204 10.8066"], "static_permittivity_in_r2SCAN_xx_yy_zz": [13.4, 13.4, 5.8], "supercells": {"small": {"atoms": 72, "nearest_image_Å": 10.9}, "main": {"atoms": 120, "nearest_image_Å": 12.6, "matrix": [[0, -4, 0], [1, 0, 1], [-5, -3, 0]], "k_point": [0.23, 0.27, 0.25]}, "large": {"atoms": 240, "nearest_image_Å": 17.6}}}, "run_times": ["search of many r²SCAN relaxations, four at a time, in the small cell, 10 runs (72 atoms): 449 to 1,607 s each on 16 vCPUs (AMD EPYC).", "r²SCAN relaxation, in the main cell, 43 runs: 48 to 376 s each on 8 vCPUs (AMD EPYC, Intel Xeon).", "HSE06 band edges, in the primitive cell (6 atoms): 13 s on 32 vCPUs (AMD EPYC).", "r²SCAN band edges, in the primitive cell, 2 runs (6 atoms): 6 to 11 s each on 32 vCPUs (AMD EPYC).", "HSE06 relaxation, in the main cell, 14 runs: 6 to 16 s each on one H100.", "r²SCAN relaxation, in the large cell, 4 runs: 4 to 9 s each on one H100."]}